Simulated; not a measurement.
{"formula": "NaIO4", "space_group": "I4_1/a", "property": "phonon spectrum", "method": {"name": "harmonic phonons by finite displacements in r²SCAN", "program": "The DFT code for the forces and phonopy 4.13 for the interpolation, with our own scripts for the force constants and sums", "known_error": "In our tests of r²SCAN on insulators without moments, the highest optical frequency at Γ, without any longitudinal shift, was typically 1.3% from the measured one (91 crystals) and the entropy at 298 K 1.2% (62), with nine in ten within about 6 and 4%, but one soft polar mode was 30% too low."}, "notes": ["The force constants are from frozen waves at 4 distinct wavevectors, on a superlattice that is at least 10 Å across.", "The LO–TO splitting is from Born charges and ε∞ found by perturbation theory with r²SCAN.", "The optical frequencies at Γ are without the shift of the longitudinal modes.", "The sums over the modes are given whether or not the crystal survives to each temperature, and leave out anharmonicity and thermal expansion.", "An instability between the calculated wavevectors could be missed, as could a weak one to a uniform strain.", "The Debye temperature is that of a Debye spectrum with the same mean frequency, and can lie far from the usual one, which rests on the sound waves.", "The dispersion's lines are in the reciprocal axes of the conventional cell, and run from Γ up to the wave that doubles the primitive cell. A point with * is interpolated, which is least sure for the lowest branches, and can make a real mode imaginary. At ζ = 0 the longitudinal modes have their shift for that direction.", "Wavevectors q are in the reciprocal axes of the conventional cell.", "The values leave out spin–orbit coupling.", "The remaining notes are on the crystal's structure and ground state.", "The gap in r²SCAN is typically 20 to 30% too narrow, by our tests."], "structure": {"origin_choice": 2, "cell": {"a": 5.32, "c": 11.828}, "sites": [["Na", "4a", 0, 0.25, 0.125], ["I", "4b", 0, 0.25, 0.625], ["O", "16f", 0.1519, 0.0138, 0.7066]], "relaxed_in": "r²SCAN", "starting_structure": "a measured one from the Crystallography Open Database"}, "values": {"has_imaginary_modes": false, "highest_frequency_cm-1": 873, "optical_frequencies_at_gamma_cm-1": [97, 112, 112, 121, 125, 125, 144, 152, 152, 157, 157, 170, 197, 223, 223, 224, 289, 299, 304, 304, 336, 351, 351, 353, 373, 794, 803, 820, 831, 831, 836, 836, 849], "highest_longitudinal_frequency_at_gamma_cm-1": 873, "frequencies_at_zone_boundary_cm-1": {"q = (0, 0, 1)": [46, 46, 69, 69, 81, 81, 126, 126, 142, 142, 153, 153, 164, 164, 188, 188, 203, 203, 280, 280, 309, 309, 347, 347, 355, 355, 361, 361, 798, 798, 824, 824, 846, 846, 858, 858], "q = (1/2, 0, 1/2)": [56, 60, 76, 93, 98, 101, 124, 128, 137, 137, 146, 156, 161, 176, 187, 188, 195, 224, 261, 274, 297, 309, 314, 344, 348, 359, 368, 368, 796, 800, 826, 831, 833, 838, 842, 870], "q = (1/2, 1/2, 0)": [70, 70, 81, 81, 92, 92, 120, 120, 146, 146, 148, 148, 172, 172, 185, 185, 202, 202, 277, 277, 284, 284, 321, 321, 365, 365, 369, 369, 797, 797, 826, 826, 845, 845, 849, 849]}, "dispersion_cm-1": {"(ζ, 0, 0)": {"ζ = 0": [0, 0, 0, 97, 112, 112, 121, 125, 141, 144, 152, 152, 157, 170, 191, 197, 223, 223, 224, 289, 299, 304, 336, 350, 351, 351, 353, 373, 794, 803, 820, 831, 831, 836, 849, 873], "ζ = 1/2*": [59, 60, 74, 97, 98, 102, 117, 125, 132, 144, 148, 151, 178, 181, 182, 188, 195, 207, 269, 270, 299, 308, 315, 347, 349, 355, 367, 369, 795, 800, 825, 832, 834, 836, 842, 870], "ζ = 1": [46, 46, 69, 69, 81, 81, 126, 126, 142, 142, 153, 153, 164, 164, 188, 188, 203, 203, 280, 280, 309, 309, 347, 347, 355, 355, 361, 361, 798, 798, 824, 824, 846, 846, 858, 858]}, "(ζ, ζ, 0)": {"ζ = 0": [0, 0, 0, 97, 112, 112, 121, 125, 141, 144, 152, 152, 157, 170, 191, 197, 223, 223, 224, 289, 299, 304, 336, 350, 351, 351, 353, 373, 794, 803, 820, 831, 831, 836, 849, 873], "ζ = 1/4*": [41, 45, 74, 94, 105, 108, 117, 132, 138, 145, 147, 153, 163, 181, 183, 187, 199, 219, 250, 274, 298, 308, 315, 339, 356, 359, 364, 370, 795, 800, 821, 835, 839, 840, 840, 864], "ζ = 1/2": [70, 70, 81, 81, 92, 92, 120, 120, 146, 146, 148, 148, 172, 172, 185, 185, 202, 202, 277, 277, 284, 284, 321, 321, 365, 365, 369, 369, 797, 797, 826, 826, 845, 845, 849, 849]}, "(0, 0, ζ)": {"ζ = 0": [0, 0, 0, 97, 112, 112, 125, 125, 133, 144, 152, 152, 157, 157, 170, 197, 223, 223, 289, 299, 299, 304, 304, 336, 351, 351, 373, 380, 794, 803, 831, 831, 836, 836, 849, 867], "ζ = 1/2*": [29, 29, 43, 88, 88, 95, 127, 139, 139, 139, 147, 147, 164, 164, 176, 195, 212, 212, 278, 292, 307, 307, 322, 342, 353, 353, 368, 374, 796, 801, 826, 826, 842, 842, 852, 865], "ζ = 1": [46, 46, 69, 69, 81, 81, 126, 126, 142, 142, 153, 153, 164, 164, 188, 188, 203, 203, 280, 280, 309, 309, 347, 347, 355, 355, 361, 361, 798, 798, 824, 824, 846, 846, 858, 858]}}, "density_of_states": {"bin_width_cm-1": 50, "percent_of_modes": [2, 12, 16, 15, 5, 8, 9, 11, 0, 0, 0, 0, 0, 0, 0, 5, 14, 3]}, "mean_frequency_cm-1": 342, "mean_frequency_by_element_cm-1": {"Na": 144, "I": 230, "O": 419}, "debye_temperature_of_the_mean_frequency_K": 656, "widest_gap_cm-1": 414, "branch_groups": [{"branches": 28, "range_cm-1": [0, 380], "kinetic_energy_percent": {"O": 60, "Na": 21, "I": 18}}, {"branches": 2, "range_cm-1": [794, 803], "kinetic_energy_percent": {"O": 100}}, {"branches": 6, "range_cm-1": [820, 873], "kinetic_energy_percent": {"O": 85, "I": 15}}], "zero_point_energy_meV_per_atom": 63.6, "vibrational_free_energy_meV_per_atom": {"50 K": 63, "100 K": 61, "200 K": 48, "298 K": 26, "600 K": -75, "1000 K": -264}, "vibrational_entropy_J_per_K_mol_atoms": {"50 K": 2.4, "100 K": 7.7, "200 K": 17.1, "298 K": 24.2, "600 K": 39.2, "1000 K": 51.3}, "isochoric_heat_capacity_J_per_K_mol_atoms": {"50 K": 4.7, "100 K": 10.6, "200 K": 16.4, "298 K": 19.3, "600 K": 23.0, "1000 K": 24.2}, "isochoric_specific_heat_at_298_K_J_per_g_K": 0.542, "mean_on_site_force_constant_N_per_m": {"Na": 30, "I": 958, "O": 237}, "rms_displacement_along_one_axis_at_298_K_Å": {"Na": 0.148, "I": 0.103, "O": 0.126}, "rms_displacement_along_one_axis_at_0_K_Å": {"Na": 0.074, "I": 0.038, "O": 0.065}, "rms_displacement_by_axis_at_298_K_Å": {"Na": {"c": 0.158, "perpendicular to c": 0.143}, "I": {"c": 0.112, "perpendicular to c": 0.099}, "O": {"c": 0.13, "perpendicular to c": 0.123}}}, "measured": ["Measured: highest zone-centre phonon 847.3 cm⁻¹ (powder, 293 K, Raman).", "Measured: standard entropy 163 J/(mol K) (298.15 K).", "Measured: standard entropy 163 J/(mol K), or 27.17 J/(K·mol of atoms) (298 K)."], "ground_state": {"method": "r²SCAN", "program": "dft", "energy_above_hull_meV_per_atom": 111, "magnetic_order": "none"}, "notes_on_the_results": {"notes": ["The zone's boundary is listed only where a wave doubles the cell. The softest mode there has 59% of its kinetic energy on I, 31% on O and 10% on Na, and moves the atoms mostly perpendicular to c."]}, "run_times": {"this_property": ["r²SCAN single point, 11 runs (12 atoms, 128 k-points): 11 to 23 s each on 4 vCPUs (AMD EPYC), summing to 3.8 min.", "r²SCAN single point, 32 runs (24 atoms, 64 k-points): 11 to 17 s each on 16 vCPUs (AMD EPYC), summing to 7.3 min.", "r²SCAN DFPT permittivity and Born charges with their ground state (12 atoms, 5×5×5 k-mesh, further k-points of its own for the field's response): 14 s on 16 vCPUs (AMD EPYC).", "phonopy, phonon spectrum and thermal properties from given force constants (12 atoms): 6 s on 4 vCPUs (AMD EPYC).", "phonopy, phonon density of states from given force constants (12 atoms): 3 s on 4 vCPUs (AMD EPYC).", "phonopy, phonon dispersion from given force constants (12 atoms): 2 s on 4 vCPUs (AMD EPYC).", "Together these used 2.3 vCPU-hours."]}}